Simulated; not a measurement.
{"formula": "CuZn2", "space_group": "Cmcm", "property": "relaxed structure and formation energy", "method": {"name": "r²SCAN", "program": "dft", "known_error": "On alloys and other crystals with few anions or none in our tests, it missed measured formation enthalpies by 0.05 eV per atom and volumes by 1.5% on average. Its competing phases and elements may have used any of our builds. Put on one zero, their energies agreed within 0.13 meV per atom in nine of ten, but about one magnetic run in fifty ended in another state."}, "notes": ["A learned potential took the relaxation's first steps, and DFT finished it. No distortion of lower symmetry was looked for, except any that an order of spins or orbitals brings, so the crystal may be unstable against one.", "The hull is built from a list of measured and predicted phases of these elements, in the same method. Most of those were relaxed by a learned potential and then loosely by DFT, which in a few left the potential's cell as it was.", "In our tests the cohesive energies of 22 transition metals missed by 0.4 eV per atom on average, and a compound carries its elements' errors in proportion.", "The states at the Fermi level are averaged over about 0.1 eV.", "A label such as Zn1 counts that element's sites, in the structure's order.", "The formation energy is relative to fcc Cu and hcp Zn."], "values": {"formation_energy_eV_per_atom": -0.082, "energy_above_hull_meV_per_atom": 34, "cohesive_energy_eV_per_atom": 2.36, "band_gap_eV": 0.0, "states_at_fermi_level_per_eV_per_atom": 0.24, "unenhanced_sommerfeld_coefficient_mJ_per_K2_per_mol_of_atoms": 0.57, "density_g_per_cm3": 8.27, "volume_Å3_per_atom": 13.0, "magnetic_order": "none", "dimensions_of_bonding": 3, "is_polar": false, "nearest_neighbours_Å": {"Cu–Zn": 2.56}, "neighbours": {"Cu": "8 Zn (2 at 2.56, 4 at 2.58 and 2 at 2.60 Å) and 4 Cu (2 at 2.63 and 2 at 2.66 Å) [anticuboctahedron]", "Zn1": "6 Cu (2 at 2.56 and 4 at 2.58 Å) and 6 Zn (4 at 2.66 and 2 at 2.83 Å) [anticuboctahedron]", "Zn2": "2 Cu at 2.60 Å and 10 Zn (4 at 2.65, 4 at 2.66 and 2 at 2.83 Å) [anticuboctahedron]"}, "lowest_mixture_of_other_formulas": [{"formula": "Cu17Zn35", "space_group": "P1", "share_of_atoms": 0.889, "formation_energy_eV_per_atom": -0.115, "structure_is_from": "the Materials Project"}, {"formula": "Cu5Zn8", "space_group": "I-43m", "share_of_atoms": 0.111, "formation_energy_eV_per_atom": -0.126, "structure_is_from": "the Materials Project"}], "energy_above_that_mixture_meV_per_atom": 34}, "measured": ["Measured on CuZn2 (danbaite, cubic): density 7.36 g/cm³ (calculated from cell, X-ray).", "Measured on CuZn2 (phase not stated): formation enthalpy -10.413 kcal/mol, or -0.15052 eV/atom.", "Measured on CuZn2 (phase not stated): formation enthalpy -10.413 kcal/mol.", "Measured on Zn2Cu (phase not stated): formation enthalpy -10.4 kcal/mol (298 K)."], "structure": {"cell": {"a": 2.656, "b": 13.875, "c": 4.232}, "sites": [["Cu", "4c", 0, 0.0562, 0.25], ["Zn", "4c", 0, 0.3981, 0.25], ["Zn", "4c", 0, 0.7176, 0.25]], "relaxed_in": "r²SCAN", "before_relaxation": {"source": "a calculated one from the Open Quantum Materials Database", "space_group": "Cmcm", "cell": {"a": 2.682, "b": 13.921, "c": 4.254}, "sites": [["Cu", "4c", 0, 0.0562, 0.25], ["Zn", "4c", 0, 0.3976, 0.25], ["Zn", "4c", 0, 0.7183, 0.25]]}}, "notes_on_the_results": {"notes": ["Another structure of this formula, one from Alexandria in space group Pnma, lies 10 meV per atom below the crystal. That structure has a formation energy of −0.092 eV per atom and 12.9 Å³ per atom, and is listed with 12 atoms in its primitive cell. On its own mesh of k-points, that structure's gap is zero in r²SCAN.", "No lower state came from starting with parallel spins."]}, "run_times": {"relaxation_and_ground_state": ["The learned potential PET-MAD, first guess at the structure, which DFT may not use (6 atoms): 7 s on 4 vCPUs (AMD EPYC).", "r²SCAN single point, 5 runs (6 atoms): from 6 s (450 k-points, light settings) to 20 s (1,120 k-points) on 4 vCPUs (Intel Xeon), summing to 66 s.", "r²SCAN relaxation (6 atoms, 480 k-points, 9 steps): 30 s on 4 vCPUs (Intel Xeon).", "r²SCAN relaxation (6 atoms, 1,120 k-points, 5 steps): 16 s on 16 vCPUs (Intel Xeon).", "r²SCAN single point with band energies (6 atoms, 560 k-points, bands at 451 k-points): 9 s on 16 vCPUs (Intel Xeon).", "Together these used 14 vCPU-minutes."]}}